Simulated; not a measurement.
{"material": "amorphous SiO₂/largely crystalline HfO₂ with an oxide layer of 75% Ba and 25% Pb", "family": "dipole layers between amorphous silica and largely crystalline hafnia", "design": {"dopant": "Pb", "codopant": "Ba", "share": 75}, "added_cations_1e14_per_cm2": {"Ba": 5.44, "Pb": 1.81}, "method": "Learned potentials made this structure. NEP89 quenched the two films, and PET-MAD relaxed them, and then, with every mass set to 25 u, melted the middle of the stack at 5000 K, held it at 3200 K for 4.5 ps, cooled it to 1400 K in 9 ps and then to 100 K, and relaxed it. r²SCAN at 500 eV (PAW, Γ point, dipole correction) then relaxed it for up to 12 steps, towards 0.12 eV/Å. Atoms tagged 0 stayed where the potentials put them, and those tagged 2 moved as one body. The undoped stacks' and crystalline oxides' values were calculated beforehand in the DFT code, with the same PAW files. A threshold shift is the vacuum step of a blank, which is the same stack with a layer of HfO₂, less this stack's.", "check_against_measurements": "This method missed its check: for six elements, differences between mean shifts were 0.32 V off, where 0.25 was allowed and predicting no change gives 0.44. That supports a large change's direction, and not its size. The other quantities are unchecked. No measured shift was compared for Ba. No measured shift was compared for Pb.", "limits": "There is no silicon channel, gate metal or fixed charge, and the layer was put at the interface by hand. The potentials have no explicit long-range electrostatics. PET-MAD's energies favour large dipoles more than r²SCAN's do, so it probably exaggerates differences between layers. The slab's free faces can set its gap. The melt's height is fixed by an assumed volume for each oxide, which the added thickness mostly repeats.", "note": "This is one small glass. Its step scatters from glass to glass by 0.6 to 1.2 V, depending on the layer, so only the mean of many is a prediction. A state's shares are as the DFT code divides it among the atoms, and another division would give other shares.", "zero_of_the_shifts": "The blank only adds HfO₂ to HfO₂, which should shift nothing, yet its vacuum step lies 0.26 ± 0.05 V from that of the stack with no layer, for an unknown cause. So the zero of these shifts is unsure by about that much, and those from the blank were mostly more negative than the measured ones.", "threshold_shift_of_all_cells_V": {"mean": -1.368, "standard_error": 0.085, "cells": 128, "mean_from_the_stack_with_no_layer": -1.103}, "r2SCAN": {"vacuum_step_hafnia_less_silica_eV": 0.855, "slab_gap_eV": 3.321, "highest_filled_state_shares": {"O": 0.95, "Si": 0.0, "Hf": 0.05, "Ba": 0.0, "Pb": 0.0}, "lowest_empty_state_shares": {"O": 0.7, "Si": 0.24, "Hf": 0.0, "Ba": 0.06, "Pb": 0.01}, "threshold_shift_V": -2.545, "largest_force_left_eV_per_angstrom": 0.525, "dopants": {"Ba": {"effective_coordination_number": 5.52, "oxygen_bond_angstrom": 2.673, "share_of_its_oxygens_on_Si": 0.52, "share_of_its_oxygens_on_Hf": 0.52}, "Pb": {"effective_coordination_number": 3.53, "oxygen_bond_angstrom": 2.334, "share_of_its_oxygens_on_Si": 0.25, "share_of_its_oxygens_on_Hf": 0.75}}, "Si_O_Si_bridges": 43, "oxygens_on_one_Si": 10, "O_O_bonds": 0}, "structure_from_the_learned_potentials": {"cell_angstrom": [10.5, 10.5, 30.0], "elements": "O O O O O O O O O Si O O Si Si O Si Si Si O O O O O O O Si O O O O O Si O O O O O O O O O O Si Si Si O Si O O O Si O O O Si Si O O Si Si Si O Si O Si Si O O Si O Si Si O Hf O O O O O O O Hf Hf O O O Hf Hf O Hf O O O Hf Hf O Hf O O O Hf O O O O O O Hf O O O O Hf O O Hf O Hf Hf O O O O Hf O Hf O O O O O Hf O Hf Hf O Hf Hf O Hf O Hf O O Ba Pb Ba Ba Ba O O O Ba O Ba Pb O O O O", "tags": "1001000100101011101011011101100011011110001100100000001011101111101100002221211212211121211222111111121212112122211111221221121112222212212221221111111111111111", "positions_angstrom": [[4.354, 2.994, 9.316], [7.977, 2.748, 7.039], [0.426, 9.484, 7.621], [3.313, 9.014, 12.806], [2.584, 2.646, 5.911], [4.185, 0.449, 6.373], [9.515, 9.741, 5.435], [1.561, 5.643, 10.062], [2.039, 4.202, 7.938], [7.746, 1.691, 8.234], [0.708, 9.328, 12.296], [6.371, 1.012, 7.778], [3.102, 1.821, 9.383], [0.568, 9.525, 5.995], [5.461, 5.192, 13.957], [5.104, 4.46, 9.586], [1.268, 5.63, 11.707], [9.56, 9.828, 8.409], [5.439, 9.341, 11.08], [1.297, 8.131, 5.498], [8.523, 6.342, 10.149], [4.044, 0.547, 9.834], [8.597, 4.931, 5.798], [8.895, 8.056, 12.089], [7.728, 2.25, 9.731], [6.182, 5.067, 15.488], [0.085, 3.268, 6.41], [0.019, 5.644, 17.217], [5.323, 4.59, 11.234], [8.351, 9.051, 7.654], [9.152, 0.88, 8.239], [5.559, 10.349, 7.031], [7.68, 5.639, 15.524], [10.11, 5.675, 11.965], [2.138, 6.81, 7.673], [2.051, 2.11, 10.516], [9.713, 9.535, 10.02], [5.059, 2.159, 13.543], [1.678, 4.258, 12.335], [9.245, 4.48, 8.381], [2.243, 1.184, 8.064], [7.773, 6.522, 7.749], [8.737, 6.492, 11.731], [4.252, 8.308, 11.693], [9.147, 3.828, 6.873], [1.614, 5.299, 5.615], [5.803, 5.614, 12.452], [8.038, 7.598, 5.412], [1.598, 0.23, 5.662], [6.657, 4.666, 9.008], [1.607, 3.85, 6.419], [4.051, 5.562, 8.931], [10.165, 6.702, 6.778], [6.602, 9.758, 5.891], [6.089, 1.996, 14.757], [1.216, 6.734, 6.338], [1.533, 8.232, 14.695], [5.682, 0.866, 15.818], [4.508, 9.515, 9.686], [2.69, 1.112, 6.494], [8.979, 0.769, 13.902], [4.994, 6.986, 12.154], [9.721, 9.39, 11.654], [3.495, 8.337, 10.204], [1.784, 8.386, 13.157], [8.066, 5.465, 8.929], [7.423, 5.831, 12.387], [8.926, 0.188, 12.295], [8.619, 6.443, 6.376], [5.19, 9.317, 8.262], [2.451, 5.576, 8.686], [8.099, 9.102, 6.042], [5.54, 3.986, 22.771], [4.071, 7.487, 24.158], [2.775, 2.24, 24.533], [4.213, 5.799, 20.628], [5.217, 9.236, 24.584], [6.821, 5.773, 20.87], [9.669, 7.536, 18.953], [8.07, 3.988, 22.581], [6.937, 7.534, 18.826], [6.657, 5.736, 23.062], [1.406, 2.24, 23.058], [9.692, 3.7, 19.259], [1.626, 2.245, 20.906], [1.665, 5.762, 20.924], [1.407, 9.238, 23.056], [0.337, 5.733, 19.27], [10.468, 2.236, 24.585], [3.119, 0.481, 20.397], [9.36, 9.2, 20.729], [2.776, 9.241, 24.531], [2.774, 5.743, 24.532], [4.07, 0.487, 24.161], [8.085, 4.148, 20.415], [4.149, 2.178, 20.401], [3.158, 3.988, 20.37], [4.33, 0.007, 18.498], [1.658, 7.443, 18.934], [7.3, 2.259, 20.793], [5.61, 9.116, 19.288], [2.82, 7.488, 22.574], [1.658, 9.218, 20.911], [5.215, 5.736, 24.584], [9.376, 5.757, 20.702], [8.025, 5.74, 24.537], [6.27, 3.388, 15.623], [0.448, 0.442, 15.971], [0.29, 3.989, 22.772], [6.844, 9.156, 20.972], [0.291, 7.489, 22.771], [10.469, 9.238, 24.584], [9.321, 7.488, 24.164], [4.338, 4.244, 18.71], [1.759, 0.466, 18.923], [5.55, 5.788, 18.963], [9.142, 10.136, 15.026], [0.357, 9.298, 19.304], [4.069, 3.986, 24.162], [8.071, 0.488, 22.579], [10.345, 1.615, 14.068], [8.027, 2.24, 24.538], [8.072, 7.487, 22.579], [0.656, 2.247, 19.048], [5.245, 5.73, 16.619], [6.658, 2.239, 23.064], [4.195, 9.214, 20.742], [7.063, 10.494, 18.811], [4.345, 7.517, 18.711], [2.82, 0.489, 22.575], [5.542, 0.489, 22.771], [9.323, 0.487, 24.162], [0.292, 0.488, 22.767], [1.406, 5.74, 23.058], [3.031, 7.462, 20.448], [5.217, 2.237, 24.588], [6.658, 9.238, 23.061], [8.12, 0.356, 20.446], [5.544, 7.487, 22.77], [9.32, 3.988, 24.165], [8.026, 9.241, 24.536], [8.254, 7.481, 20.435], [2.818, 3.989, 22.577], [10.468, 5.739, 24.586], [10.24, 2.915, 10.641], [3.986, 9.943, 16.268], [2.494, 2.12, 13.316], [5.754, 2.206, 18.216], [2.578, 6.511, 16.636], [7.166, 4.482, 18.647], [1.902, 6.976, 12.323], [7.566, 1.621, 13.99], [8.756, 7.82, 16.549], [9.786, 0.818, 19.504], [6.249, 1.382, 11.496], [9.064, 4.031, 16.776], [2.349, 0.663, 15.488], [0.186, 9.493, 17.27], [1.716, 4.075, 18.918], [0.229, 2.037, 17.056]]}, "structure_after_r2SCAN": {"cell_angstrom": [10.5, 10.5, 30.0], "elements": "O O O O O O O O O Si O O Si Si O Si Si Si O O O O O O O Si O O O O O Si O O O O O O O O O O Si Si Si O Si O O O Si O O O Si Si O O Si Si Si O Si O Si Si O O Si O Si Si O Hf O O O O O O O Hf Hf O O O Hf Hf O Hf O O O Hf Hf O Hf O O O Hf O O O O O O Hf O O O O Hf O O Hf O Hf Hf O O O O Hf O Hf O O O O O Hf O Hf Hf O Hf Hf O Hf O Hf O O Ba Pb Ba Ba Ba O O O Ba O Ba Pb O O O O", "tags": "1001000100101011101011011101100011011110001100100000001011101111101100002221211212211121211222111111121212112122211111221221121112222212212221221111111111111111", "positions_angstrom": [[4.352, 2.966, 9.248], [7.977, 2.748, 7.039], [0.426, 9.484, 7.621], [3.304, 8.919, 12.759], [2.584, 2.646, 5.911], [4.185, 0.449, 6.373], [9.515, 9.741, 5.435], [1.584, 5.658, 10.065], [2.039, 4.202, 7.938], [7.746, 1.691, 8.234], [0.78, 9.408, 12.045], [6.371, 1.012, 7.778], [3.104, 1.806, 9.391], [0.568, 9.525, 5.995], [5.51, 4.979, 13.868], [5.099, 4.425, 9.55], [1.258, 5.59, 11.701], [9.56, 9.828, 8.409], [5.423, 9.23, 11.036], [1.297, 8.131, 5.498], [8.527, 6.38, 10.119], [4.023, 0.498, 9.82], [8.597, 4.931, 5.798], [9.053, 7.963, 12.118], [7.711, 2.26, 9.717], [6.381, 4.724, 15.305], [0.085, 3.268, 6.41], [0.112, 5.103, 16.955], [5.317, 4.52, 11.185], [8.351, 9.051, 7.654], [9.152, 0.88, 8.239], [5.559, 10.349, 7.031], [7.91, 5.147, 15.162], [10.086, 5.511, 11.895], [2.138, 6.81, 7.673], [2.079, 2.107, 10.53], [9.669, 9.39, 9.948], [5.046, 1.913, 13.412], [1.794, 4.292, 12.372], [9.245, 4.48, 8.381], [2.243, 1.184, 8.064], [7.773, 6.522, 7.749], [8.768, 6.431, 11.703], [4.238, 8.21, 11.655], [9.147, 3.828, 6.873], [1.614, 5.299, 5.615], [5.799, 5.524, 12.397], [8.038, 7.598, 5.412], [1.598, 0.23, 5.662], [6.657, 4.666, 9.008], [1.607, 3.85, 6.419], [4.051, 5.562, 8.931], [10.165, 6.702, 6.778], [6.602, 9.758, 5.891], [6.121, 1.719, 14.587], [1.216, 6.734, 6.338], [1.283, 8.513, 14.509], [5.818, 0.497, 15.566], [4.469, 9.464, 9.672], [2.69, 1.112, 6.494], [9.109, 0.89, 13.604], [4.916, 6.872, 12.156], [9.742, 9.328, 11.569], [3.461, 8.275, 10.17], [1.722, 8.45, 13.012], [8.066, 5.465, 8.929], [7.394, 5.861, 12.316], [8.893, 0.114, 12.097], [8.619, 6.443, 6.376], [5.19, 9.317, 8.262], [2.451, 5.576, 8.686], [8.099, 9.102, 6.042], [5.692, 3.464, 22.488], [4.222, 6.965, 23.875], [2.926, 1.718, 24.25], [4.378, 5.268, 20.396], [5.368, 8.714, 24.301], [6.988, 5.258, 20.597], [9.841, 7.016, 18.731], [8.221, 3.466, 22.298], [7.118, 7.033, 18.56], [6.808, 5.214, 22.779], [1.557, 1.717, 22.775], [9.848, 3.155, 18.995], [1.798, 1.731, 20.585], [1.818, 5.214, 20.634], [1.559, 8.716, 22.773], [0.466, 5.21, 19.02], [10.62, 1.714, 24.302], [3.269, -0.008, 20.11], [9.513, 8.693, 20.491], [2.927, 8.719, 24.248], [2.925, 5.22, 24.249], [4.222, -0.036, 23.878], [8.256, 3.615, 20.156], [4.299, 1.703, 20.066], [3.286, 3.496, 20.085], [4.497, -0.488, 18.205], [1.838, 6.863, 18.648], [7.45, 1.734, 20.494], [5.764, 8.621, 19.006], [2.972, 6.966, 22.291], [1.827, 8.692, 20.625], [5.366, 5.214, 24.301], [9.525, 5.23, 20.447], [8.176, 5.217, 24.254], [6.244, 3.074, 15.496], [0.69, -0.2, 15.806], [0.442, 3.467, 22.489], [6.997, 8.649, 20.681], [0.443, 6.967, 22.488], [10.62, 8.716, 24.301], [9.472, 6.966, 23.881], [4.425, 3.862, 18.338], [1.912, -0.074, 18.608], [5.766, 5.3, 18.778], [9.466, 10.267, 14.694], [0.491, 8.795, 19.093], [4.22, 3.464, 23.879], [8.222, -0.034, 22.296], [10.256, 1.972, 13.339], [8.178, 1.718, 24.256], [8.223, 6.965, 22.296], [0.815, 1.72, 18.727], [5.602, 5.473, 16.484], [6.809, 1.716, 22.781], [4.353, 8.732, 20.46], [7.242, 9.97, 18.514], [4.514, 6.998, 18.498], [2.971, -0.034, 22.292], [5.694, -0.034, 22.489], [9.474, -0.035, 23.879], [0.443, -0.034, 22.485], [1.557, 5.218, 22.775], [3.194, 6.953, 20.184], [5.368, 1.715, 24.305], [6.81, 8.716, 22.778], [8.275, -0.154, 20.17], [5.696, 6.965, 22.488], [9.472, 3.465, 23.882], [8.177, 8.718, 24.254], [8.411, 6.97, 20.193], [2.969, 3.466, 22.294], [10.619, 5.216, 24.303], [10.205, 2.766, 10.885], [4.162, 9.517, 15.982], [2.492, 2.056, 13.366], [5.912, 1.726, 17.995], [2.979, 5.49, 16.698], [7.326, 3.962, 18.399], [1.725, 6.982, 12.352], [7.591, 1.525, 13.794], [8.868, 7.245, 16.393], [9.957, 0.298, 19.243], [6.272, 1.239, 11.411], [9.24, 3.45, 16.513], [2.581, 0.362, 15.343], [0.208, 8.959, 17.075], [1.868, 3.576, 18.587], [0.428, 1.572, 16.738]]}, "run_times": ["melt and quench of 2 cells with the learned potential PET-MAD, 64 runs (160 atoms): 2,989 to 5,808 s each on 4 vCPUs (AMD EPYC, Intel Xeon).", "r²SCAN relaxation, 128 runs (160 atoms): 133 to 1,210 s each on 16 vCPUs (AMD EPYC, Intel Xeon).", "HSE06 single point, 4 runs (160 atoms): 426 to 1,100 s each on 16 vCPUs (AMD EPYC, Intel Xeon)."]}